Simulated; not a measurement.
{"formula": "K3MnO4", "space_group": "P2_13", "property": "Bader charges", "method": {"name": "r²SCAN+U (U = 1.7 eV on Mn), with Bader's analysis of the density", "program": "our DFT code", "known_error": "In our tests on over 100 crystals, our DFT code's and VASP's mean charges of an element differed by 0.01 e in the median, and by about 0.3 e at most, in perchlorates, where our DFT code's match a calculation with all the electrons."}, "notes": ["A Bader charge is not an oxidation state: in a salt it's usually smaller, and in an alloy it also counts how the atoms share the space.", "Our own script averages the atoms' charges, and gives any maximum of the density on a bond between two like atoms of a non-metal or metalloid to those atoms.", "The remaining notes are on the crystal's structure and ground state.", "In our tests on oxides, the gap in r²SCAN with a U missed measured ones by 0.5 eV on average, and was about as often too wide as too narrow.", "r²SCAN+U can choose the wrong magnetic order, or give one to a crystal that really has none."], "caution": "The crystal's structure or ground state is in some doubt; see the notes after the results.", "values": {"mean_charges_e": {"K": 0.85, "Mn": 1.92, "O": -1.12}, "mean_basin_volumes_Å3": {"K": 19.6, "Mn": 7.9, "O": 17.9}}, "structure": {"cell": {"a": 8.208}, "sites": [["K", "4a", 0.0133, 0.0133, 0.0133], ["K", "4a", 0.5357, 0.5357, 0.5357], ["K", "4a", 0.7851, 0.7851, 0.7851], ["Mn", "4a", 0.2359, 0.2359, 0.2359], ["O", "4a", 0.3536, 0.3536, 0.3536], ["O", "12b", 0.0362, 0.2515, 0.289]], "relaxed_in": "r²SCAN+U (U = 1.7 eV on Mn)", "starting_structure": "a calculated one from the Materials Cloud three-dimensional crystals database, as copied in the data set Massive Atomic Diversity"}, "ground_state": {"method": "r²SCAN+U", "program": "our DFT code", "energy_above_hull_meV_per_atom": 19, "magnetic_order": "ferromagnetic", "kind_of_order_is_decided_in_this_method": false}, "notes_on_the_results": {"notes": ["The remaining notes are on the crystal's structure and ground state.", "The crystal lies 19 meV per atom above another structure of this formula, one built by analogy with a form of K₃CrO₄, in space group Pnma.", "The magnetic order is undecided, since the lowest states are too close to rank with confidence.", "The gap depends on the order: in r²SCAN+U and on the same k-points, another state, with opposed spins and no net moment, has a gap that is 0.12 eV wider."]}, "run_times": {"this_property": ["Our DFT code, r²SCAN+U single point with Bader charges (32 atoms, 5×5×5 k-mesh, spin-polarised): 58 s on 16 vCPUs (AMD EPYC)."]}}